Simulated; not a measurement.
{"formula": "Ce3Al", "space_group": "P6_3/mmc", "property": "relaxed structure and ground state", "method": {"name": "RPBE", "program": "dft", "in_general": "The crystal is relaxed with density functional theory in a plane-wave PAW code, using RPBE, a GGA functional, with spin. DFT starts from a learned potential's guess (PET-MAD or PET-OMat) where that lies near the starting structure, and from the starting structure too where the guess goes far. A few collinear magnetic orders are tried wherever a moment survives, and the relaxation keeps the starting symmetry unless such an order lowers it. All this is at 0 K, for perfectly ordered crystals, without zero-point energy, spin–orbit coupling, a Hubbard U or long-range dispersion forces."}, "notes": ["Ce's 4f electrons are in the valence. Functionals often place such levels poorly, and we haven't tested RPBE on them."], "caution": "Some of these results are doubtful; see the notes after them.", "structure": {"cell": {"a": 6.805, "c": 5.382}, "sites": [["Ce", "6h", 0.8158, 0.6316, 0.25], ["Al", "2c", "1/3", "2/3", 0.25]], "relaxed_in": "RPBE", "starting_structure": "a measured one from the Crystallography Open Database", "before_relaxation": {"space_group": "P6_3/mmc", "cell": {"a": 7.043, "c": 5.451}, "sites": [["Ce", "6h", 0.8238, 0.6476, 0.25], ["Al", "2c", "1/3", "2/3", 0.25]]}}, "values": {"volume_Å3_per_atom": 26.98, "density_g_per_cm3": 6.88, "formation_energy_eV_per_atom": -0.177, "band_gap_eV": 0.0, "magnetic_order": "ferromagnetic", "net_spin_moment_μB_per_formula_unit": 2.22, "largest_atomic_spin_moment_μB": 0.61}, "measured": ["Measured at an unlisted temperature: a = 7.043 Å and c = 5.451 Å (Havinga, Journal of the Less-Common Metals 41, 241, 1975; COD 1540060). The relaxed volume is 7.8% smaller. In the measured cell, the relaxed fractional coordinates put every atom within 0.10 Å of its measured place."], "notes_on_the_results": {"notes": ["Relaxed Ce₃Al: space group P6_3/mmc, 8 atoms in the primitive cell, 26.98 Å³ per atom, 6.88 g/cm³", "Neighbours: Ce has 8 Ce (2 at 3.04, 4 at 3.46 and 2 at 3.76 Å) and 4 Al (2 at 3.21 and 2 at 3.41 Å) [anticuboctahedron]. Al has 12 Ce (6 at 3.21 and 6 at 3.41 Å) [anticuboctahedron].", "DFT ends in this structure both from the starting structure and from a learned potential's guess.", "Formation energy: −0.177 eV per atom, from fcc Ce (space group Fm-3m) and fcc Al (space group Fm-3m).", "Magnetism: undecided, since the lowest states are too close to rank with confidence. One has opposed spins and no net moment, and the results here are for another, which is ferromagnetic, with a net moment of 2.22 μB per formula unit (μ₀M = 0.240 T). The moments within atomic spheres, whose radii are about 0.4 of each atom's shortest bond and so grow with it, are Ce 0.61 μB. DFT often gives a metal weak moments that the real one lacks, so these may not be real.", "This is the lowest state found from 14 collinear starts. On the structure relaxed from parallel spins, rougher runs with fewer k-points give the states these energies in meV per Ce, by the share of Ce–Ce pairs that are opposed: parallel, 0; none at 3.04 Å and half at 3.46 Å, +1.5; 2/3 at 3.04 Å and none at 3.46 Å (0.4 μB on Ce), +5.8; none at 3.04 Å and 1/3 at 3.46 Å (0.5 μB on Ce), +5.8. With the full k-points, and relaxed only where that promised a gain, the best other state lies 2.4 meV per Ce higher. The list leaves out further states, from +7.1 up.", "Band gap (RPBE): none, so it is a metal. The density of states at the Fermi level, averaged over about 0.1 eV, is 3.60 per eV per atom. Its spin polarisation is 49%, in favour of the majority spin."]}, "run_times": {"this_calculation": ["RPBE single point, 16 runs: from 4 s (8 atoms, 175 k-points, light settings) to 8.8 min (8 atoms, 175 k-points, spin-polarised, light settings) on 4 vCPUs, summing to 33 min.", "RPBE single point, 10 runs (spin-polarised): from 20 s to 77 s (both of those: 16 atoms, 126 k-points, light settings) on 16 vCPUs (AMD EPYC), summing to 6.1 min.", "RPBE relaxation, 3 runs (8 atoms, spin-polarised): from 26 s (80 k-points, 4 steps) to 92 s (252 k-points, 7 steps) on 4 vCPUs (AMD EPYC), summing to 2.5 min.", "RPBE single point with band energies (8 atoms, 640 k-points, bands at 106 k-points, spin-polarised): 17 s on 16 vCPUs (AMD EPYC).", "Together these used 4.1 vCPU-hours."]}}